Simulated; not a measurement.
{"formula": "MgMo2O5", "space_group": "Cmcm", "property": "magnetic ordering temperature, exchange couplings and magnons", "method": {"name": "r²SCAN linear response, with a classical Monte Carlo", "program": "The DFT code and UppASD 6.0.2"}, "notes": ["The spins are turned slightly, with all the electrons free to relax, and the energy is mapped on E = −Σ J e·e over pairs of unit vectors, so a positive J favours parallel spins.", "The magnons are from linear spin-wave theory without anisotropy.", "The response leaves out the U with which the crystal was relaxed.", "The Curie–Weiss temperature is much rougher than an ordering temperature, and can have the wrong sign where couplings compete.", "A coupling's neighbours are the number of such pairs that an atom of its first site has, on average.", "With the same couplings, quantum spins S would have mean-field and Curie–Weiss temperatures (S + 1)/S times as large as these classical ones.", "An element's sites are numbered as they come in the structure.", "The remaining notes are on the crystal's structure and ground state.", "The gap in r²SCAN+U may be too narrow, but a U on Mo or W can also open a gap in a crystal that is really a metal.", "r²SCAN+U can choose the wrong magnetic order, or give one to a crystal that really has none."], "caution": "Some of these results are doubtful; see the notes after them.", "values": {"neel_temperature_K": null, "mean_field_temperature_K": 338, "curie_weiss_temperature_K": -6.0, "model_keeps_the_order": true, "magnon_bandwidth_meV": 142, "fastest_magnon_speed_km_per_s": 31, "slowest_magnon_speed_km_per_s": 2.7, "mean_spins_with_what_they_induce_μB": {"Mo": 1.86}, "chief_couplings": [{"pair": "Mo–Mo", "distance_Å": 3.07, "neighbours": 1, "spins": "parallel", "J_meV": 31.6}, {"pair": "Mo–Mo", "distance_Å": 3.37, "neighbours": 2, "spins": "half opposed", "J_meV": 9.5}, {"pair": "Mo–Mo", "distance_Å": 3.74, "neighbours": 1, "spins": "parallel", "J_meV": 2.8}, {"pair": "Mo–Mo", "distance_Å": 3.81, "neighbours": 2, "spins": "opposed", "J_meV": -30.8}, {"pair": "Mo–Mo", "distance_Å": 4.9, "neighbours": 2, "spins": "opposed", "J_meV": 4.0}, {"pair": "Mo–Mo", "distance_Å": 5.45, "neighbours": 4, "spins": "half opposed", "J_meV": -1.0}, {"pair": "Mo–Mo", "distance_Å": 6.36, "neighbours": 2, "spins": "half opposed", "J_meV": 1.7}]}, "structure": {"cell": {"a": 3.812, "b": 10.216, "c": 10.335}, "sites": [["Mg", "4c", 0, 0.1883, 0.25], ["Mo", "8f", 0, 0.1332, 0.5689], ["O", "4c", 0, 0.7693, 0.25], ["O", "8f", 0, 0.0448, 0.1152], ["O", "8f", 0, 0.3113, 0.0607]], "relaxed_in": "r²SCAN+U (U = 2.7 eV on Mo)", "starting_structure": "a calculated one from the Alexandria database"}, "ground_state": {"method": "r²SCAN+U", "program": "dft", "energy_above_hull_meV_per_atom": 95, "magnetic_order": "antiferromagnetic"}, "notes_on_the_results": {"notes": ["In this calculation it is an insulator. The moment on O1 (0.12 μB) counts as induced, and not as a spin. Induced moments are by Hirshfeld's partitioning.", "All of one atom's couplings add up to: Mo +87.5 meV. In such a sum each counts as positive where it favours this order. The model fades them out between 7 and 14 Å, and each sum is of the faded ones, though the chief couplings are given whole. In the model, parallel spins lie 44 meV per spin above this order, with the structure held.", "In the model this order is stable against every small turn, so no spiral, canting or other order lies lower.", "In a classical Monte Carlo (UppASD) it orders at 66 K, against 338 K in mean field. Many other orders have almost the same energy, and the order in which the simulated sample began may only be frozen in, so the Monte Carlo's figure is an upper bound.", "The response is on a k-mesh of 90 points, with a smearing of 0.05 eV.", "The remaining notes are on the crystal's structure and ground state.", "A U works against bonds between atoms of Mo or W, and favours moments in their place: in our tests with r²SCAN, it removed the pairs of MoO₂'s measured structure, and took the real La₂Mo₂O₇ from 9 to 67 meV per atom above the hull. Here such atoms have moments and lie near enough to bond, so those moments, the structure and any gap may be false, and the crystal may seem more stable than it is."]}, "run_times": {"this_property": ["r²SCAN single point (32 atoms, 40 k-points, spin-polarised, light settings): 18 s on 16 vCPUs (AMD EPYC).", "r²SCAN single point with exchange couplings (32 atoms, 90 k-points, spin-polarised): 6.7 min on 16 vCPUs (Intel Xeon).", "UppASD, classical Heisenberg Monte Carlo temperature scan with the model's ground state and spin waves (8 spins and 900 couplings per cell, supercells of some thousands of spins): 3.2 min on 2 vCPUs (AMD EPYC).", "Together these used 2.0 vCPU-hours."]}}